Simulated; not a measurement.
{"formula": "Li3AlH6", "space_group": "R-3", "property": "Seebeck coefficient against doping and temperature", "of": {"carriers": "electrons"}, "method": {"name": "Boltzmann equation at a constant relaxation time, on HSE06's bands with spin–orbit coupling, as our own script fitted them to its levels and r²SCAN's", "program": "The DFT code and BoltzTraP2 26.3.1", "known_error": "In our only tests with gaps over 1 eV in r²SCAN, on three oxides and TiCoSb, whose gaps reach 2.2 eV, it fell short of all 14 measured coefficients, typically by a third."}, "notes": ["BoltzTraP2 interpolated the bands from 551 k-points that symmetry leaves distinct, and misses further points near the edges by about 2 meV.", "Each mass is that of one parabolic band with as many electrons and the same conductivity or Seebeck coefficient.", "The values without an axis are for grains of all orientations side by side.", "While one sign of carrier conducts, the coefficient depends on how the relaxation time changes with energy, and not on its length. The second set of values has scattering in proportion to the density of states, which in doped crystals missed measurements by more, nearly always falling short, and sometimes had the wrong sign.", "Doping only moves the Fermi level in the static crystal's bands, which is crude at 10²¹ per cm³. Phonon drag and polarons are left out, and whether the crystal can be so doped or so heated isn't calculated.", "The remaining notes are on the crystal's structure and ground state.", "The gap in r²SCAN is typically 20 to 30% too narrow, by our tests."], "caution": "Some of these results are doubtful; see the notes after them.", "structure": {"cell": {"a": 7.984, "c": 9.411}, "sites": [["Li", "18f", 0.0431, 0.2685, 0.2078], ["Al", "3a", 0, 0, 0], ["Al", "3b", 0, 0, 0.5], ["H", "18f", 0.0227, 0.1828, 0.8883], ["H", "18f", 0.027, 0.195, 0.4003]], "relaxed_in": "r²SCAN", "starting_structure": "a measured one, of the deuterated compound, from the Crystallography Open Database"}, "values": {"net_doping_per_cm3": [1e+18, 1e+19, 1e+20, 1e+21], "seebeck_coefficient_microvolt_per_K": {"300 K": [-660, -463, -270, -99], "600 K": [-743, -544, -347, -157], "900 K": [-783, -585, -387, -192]}, "seebeck_coefficient_with_scattering_by_density_of_states_microvolt_per_K": {"300 K": [-572, -377, -202, -73], "600 K": [-692, -494, -300, -124], "900 K": [-744, -545, -348, -160]}, "seebeck_coefficient_by_axis_microvolt_per_K": {"a": {"300 K": [-678, -480, -285, -109], "600 K": [-757, -558, -360, -168], "900 K": [-795, -596, -398, -202]}, "c": {"300 K": [-647, -450, -257, -90], "600 K": [-730, -531, -334, -146], "900 K": [-771, -573, -375, -181]}}, "conductivity_over_relaxation_time_1e18_per_ohm_m_s": {"300 K": [0.034, 0.34, 3.3, 32], "600 K": [0.031, 0.31, 3.1, 29], "900 K": [0.028, 0.28, 2.8, 27]}, "conductivity_over_relaxation_time_by_axis_1e18_per_ohm_m_s": {"a": {"300 K": [0.022, 0.22, 2.2, 23], "600 K": [0.023, 0.23, 2.3, 23], "900 K": [0.022, 0.22, 2.2, 22]}, "c": {"300 K": [0.058, 0.58, 5.6, 48], "600 K": [0.048, 0.48, 4.7, 43], "900 K": [0.041, 0.41, 4.1, 38]}}, "fermi_level_above_the_conduction_band_bottom_eV": {"300 K": [-0.12, -0.06, 0.0, 0.1], "600 K": [-0.31, -0.19, -0.07, 0.08], "900 K": [-0.52, -0.34, -0.16, 0.04]}, "conductivity_mass_in_electron_masses": {"300 K": [0.83, 0.84, 0.85, 0.89], "600 K": [0.91, 0.91, 0.91, 0.96], "900 K": [0.99, 0.99, 1.0, 1.0]}, "seebeck_mass_in_electron_masses": {"300 K": [3.6, 3.7, 3.7, 3.6], "600 K": [3.4, 3.4, 3.4, 3.3], "900 K": [3.1, 3.1, 3.1, 3.0]}, "highest_power_factor_over_relaxation_time_1e10_W_per_m_K2_s": {"300 K": 34, "600 K": 73, "900 K": 99}, "doping_at_that_power_factor_per_cm3": {"300 K": 5e+20, "600 K": 9e+20, "900 K": 1e+21}, "seebeck_coefficient_at_that_power_factor_microvolt_per_K": {"300 K": -148, "600 K": -166, "900 K": -192}, "gap_of_these_bands_eV": 4.68}, "ground_state": {"method": "r²SCAN", "program": "dft", "energy_above_hull_meV_per_atom": 0, "magnetic_order": "none"}, "notes_on_the_results": {"notes": ["The bands are r²SCAN's, corrected by a fit to HSE06's own levels at 56 k-points. Near the edges the fit misses a point that is left out of it by about 1 meV, on average.", "The bands have a gap of 4.68 eV, against a gap of 4.20 eV in r²SCAN with spin–orbit coupling.", "Within 0.3 eV of their bottom, the conduction bands have minima at a point near k = (0, 0.01, 0.82) (2 valleys) and at Γ (one valley, 0.09 eV higher). Here k is in the reciprocal axes of the conventional cell. Valleys with a barrier of under 15 meV between them count as one.", "The highest power factor is sought among the dopings of 10¹⁷ to 10²¹ per cm³ that give the coefficient the carriers' own sign, and leave the Fermi level within 0.5 eV of the gap. At 900 K it is still rising at one of those limits."]}, "run_times": {"this_property": ["r²SCAN+SOC single point with band energies, 5 runs (20 atoms, 54 k-points): from 5 s (bands at 8 k-points) to 15 s (bands at 285 k-points) on 16 vCPUs (AMD EPYC), summing to 47 s.", "Gaussian-process model of a hybrid's correction to the bands, 3 runs: 2 s each on 4 vCPUs (AMD EPYC), summing to 6 s.", "HSE06+SOC single point with band energies, 2 runs (20 atoms, 32 k-points, light settings): 35 s (bands at 20 k-points) and 74 s (bands at 28 k-points) on 16 vCPUs (AMD EPYC).", "BoltzTraP2, band interpolation and Boltzmann transport (20 atoms, 8 bands, 551 irreducible k-points): 5 s on 4 vCPUs (AMD EPYC).", "BoltzTraP2, band interpolation and search for valleys (20 atoms, 8 bands, 551 irreducible k-points): 4 s on 4 vCPUs (AMD EPYC).", "Together these used 43 vCPU-minutes."]}}